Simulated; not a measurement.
{"formula": "BaAgPuO5", "space_group": "C2/c", "property": "relaxed structure and formation energy", "method": {"name": "r²SCAN", "program": "dft", "known_error": "On compounds of Pa to Cm in our tests, with or without rVV10, it missed over 50 measured formation enthalpies by 0.07 to 0.08 eV per atom and 147 volumes by 2.2% on average."}, "notes": ["A learned potential took the relaxation's first steps, and DFT finished it. No distortion of lower symmetry was looked for, except any that an order of spins or orbitals brings, so the crystal may be unstable against one.", "The values with spin–orbit coupling rest on a further run, with no atom moved and the spins started along c. All the others leave it out. With Pa to Cm we haven't tested the coupling's effect on the formation energy against measurement, and it can differ much between functionals and between programs.", "The hull is built from a list of measured and predicted phases of these elements, in the same method. Most of those were relaxed by a learned potential and then loosely by DFT, which in a few left the potential's cell as it was.", "In our tests the cohesive energies of 22 transition metals missed by 0.4 eV per atom on average, and a compound carries its elements' errors in proportion.", "In our tests the cohesive energies of Th to Cm missed by up to 1 eV per atom.", "The density takes Pu's mass number as 244.", "A label such as O1 counts that element's sites, in the structure's order.", "Our list of phases has no other structure of this formula, so none was compared.", "A partly filled 5f shell has several states in r²SCAN, and a calculation can end in one that is up to 0.1 eV per atom above the lowest, with another gap and another ranking of the magnetic orders.", "The moments on plutonium are the spins alone, without the orbital moment, which opposes the spin and is usually as large or larger. The real moments on plutonium, and their order, may be quite different, or they may vanish.", "Plutonium has no stable isotope, so this crystal is radioactive.", "With spin–orbit coupling a gap in r²SCAN is usually too narrow, so it needn't be nearer the real one than the gap without.", "r²SCAN can choose the wrong magnetic order, or give one to a crystal that really has none."], "values": {"formation_energy_eV_per_atom": -2.244, "energy_above_hull_meV_per_atom": 63, "cohesive_energy_eV_per_atom": 5.04, "band_gap_eV": 1.17, "gap_is_direct": false, "least_direct_gap_eV": 1.25, "density_g_per_cm3": 6.73, "volume_Å3_per_atom": 17.55, "magnetic_order": "antiferromagnetic", "kind_of_order_is_decided_in_this_method": true, "net_moment_μB_per_formula_unit": 0.0, "formation_energy_with_spin_orbit_eV_per_atom": -2.313, "band_gap_with_spin_orbit_eV": 0.89, "dimensions_of_bonding": 3, "is_polar": false, "nearest_neighbours_Å": {"Pu–O": 1.87, "Ag–O": 2.16, "Ba–O": 2.66}, "neighbours": {"Ag": "4 O (2 at 2.16 and 2 at 2.42 Å) [AgO₄, with angles of 82, 98, 109 and 143°]", "Ba": "7 O at 2.66 to 2.77 Å", "Pu": "6 O (2 at 1.87, 2 at 2.03 and 2 at 2.15 Å) [PuO₆ octahedron, uneven bonds, angles 84 to 96°]", "O1": "2 Pu at 2.15 Å (157° apart) and 1 Ba at 2.74 Å", "O2": "1 Pu at 1.87 Å, 1 Ag at 2.42 Å and 1 Ba at 2.77 Å", "O3": "1 Pu at 2.03 Å, 1 Ag at 2.16 Å and 2 Ba at 2.66 and 2.75 Å"}, "shortest_distances_of_other_pairs_Å": {"Ag–Pu": 3.35, "Ba–Pu": 3.8, "Ag–Ba": 3.98}, "lowest_mixture_of_other_formulas": [{"formula": "BaPuO4", "space_group": "Pbcm", "share_of_atoms": 0.75, "formation_energy_eV_per_atom": -3.025, "structure_is_by_analogy": true}, {"formula": "AgO", "space_group": "P2_1/c", "share_of_atoms": 0.25, "formation_energy_eV_per_atom": -0.156, "structure_is_from": "the Materials Project"}], "energy_above_that_mixture_meV_per_atom": 63}, "structure": {"cell": {"a": 7.786, "b": 9.864, "c": 8.132, "beta": 115.94}, "sites": [["Ag", "4e", 0, 0.0139, 0.25], ["Ba", "4e", 0, 0.4283, 0.25], ["Pu", "4c", 0.25, 0.25, 0], ["O", "4e", 0, 0.7065, 0.25], ["O", "8f", 0.0957, 0.1986, 0.1129], ["O", "8f", 0.2189, 0.445, 0.0613]], "relaxed_in": "r²SCAN", "before_relaxation": {"source": "a calculated one from the Alexandria database", "space_group": "C2/c", "cell": {"a": 7.807, "b": 10.047, "c": 8.273, "beta": 116.43}, "sites": [["Ag", "4e", 0, 0.0226, 0.25], ["Ba", "4e", 0, 0.4288, 0.25], ["Pu", "4c", 0.25, 0.25, 0], ["O", "4e", 0, 0.7071, 0.25], ["O", "8f", 0.091, 0.2011, 0.1112], ["O", "8f", 0.2202, 0.443, 0.0596]]}}, "notes_on_the_results": {"notes": ["Through its 4 O, Ag shares an edge with 1 Ba, and corners with 4 Ba and 4 Pu. Through its 7 O, Ba shares edges with 1 Ag, 2 Ba and 4 Pu, and corners with 4 Ag. Through its 6 O, Pu shares edges with 4 Ba, and corners with 4 Ag and 2 Pu (Pu–O–Pu 157°).", "The formation energy is relative to fcc Ag, bcc Ba, distorted δ-Pu (not its usual form, antiferromagnetic in r²SCAN, unlike the real metal) and O₂ molecules.", "The band gap is indirect, from a point near k = (0.48, 0.19, −0.26) to Γ. The least direct gap lies at a point near k = (0.27, 0.22, −0.17). r²SCAN puts the filled 5f levels of plutonium too high and the empty ones too low, so the real gap may be much wider than r²SCAN's, as it was by 1.5 to 2 eV in our tests of three dioxides. Here k is in the reciprocal axes of the conventional cell."]}, "run_times": {"relaxation_and_ground_state": ["The learned potential PET-OMat, first guess at the structure, which DFT may not use (16 atoms): 12 s on 4 vCPUs (Intel Xeon).", "r²SCAN single point, 6 runs (16 atoms): from 28 s (36 k-points, light settings) to 95 s (36 k-points, spin-polarised) on 4 vCPUs (Intel Xeon), summing to 6.1 min.", "r²SCAN single point, 17 runs (spin-polarised): from 18 s (16 atoms, 36 k-points, light settings) to 4.4 min (32 atoms, 24 k-points, light settings) on 16 vCPUs, summing to 23 min.", "r²SCAN relaxation (16 atoms, 36 k-points, spin-polarised, 10 steps): 1.9 min on 16 vCPUs (Intel Xeon).", "r²SCAN single point with band energies, 4 runs (16 atoms, spin-polarised): from 22 s (24 k-points, bands at 21 k-points) to 1.7 min (144 k-points, bands at 60 k-points) on 16 vCPUs (Intel Xeon), summing to 4.7 min.", "r²SCAN+SOC single point with band energies, 2 runs (16 atoms, 24 k-points): 2.2 min (bands at 21 k-points) and 17 min (with a search for the band edges over many further k-points) on 16 vCPUs (Intel Xeon).", "Together these used 13 vCPU-hours."]}}